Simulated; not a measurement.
{"formula": "CoPt", "space_group": "P4/mmm", "property": "core-level shift in X-ray photoemission", "of": {"line": "Co 2p", "reference": "CoTe₂, in space group 164"}, "method": {"name": "r²SCAN without spin–orbit coupling, with a core electron lifted to the Fermi level on one atom in a supercell of 54 atoms, and the valence electrons relaxed (ΔSCF). Our own script subtracts the reference crystal's result", "program": "VASP 6.6.1", "known_error": "Our only tests on magnets were ten lines of Fe, Co, Ni, NiO, Co₃Sn₂S₂, CuBi₂O₄ and VN (to which r²SCAN gives moments), of which divalent Cu's lay 1.5 eV below the measured one, and the others from 0.7 below to 0.4 above, while in ionic oxides without moments most lines were about 1 eV too high."}, "notes": ["A positive shift is a higher binding energy than the reference's. The initial-state part is from the level's depth in the ground state, and the screening part is positive where the hole is screened less well than in the reference. Satellites, vibrations and surfaces are left out.", "The level's depth is from the crystal's own cell, and the screening part from two runs of the supercell with the same settings, with the hole and without. There the hole's atom is a species of its own, and the others may have softer PAW files.", "The reference was calculated at its structure as relaxed in r²SCAN+rVV10.", "The remaining notes are on the crystal's structure and ground state.", "r²SCAN puts the magnetic metals Cr, Fe and Co too low in energy beside many of their compounds, so one that has been made can seem unstable, most of all where that element is among its competing phases.", "r²SCAN can give a metal moments that are too large, or that the real one lacks, and can choose the wrong order."], "caution": "Some of these results are doubtful; see the notes after them.", "structure": {"cell": {"a": 2.675, "c": 3.732}, "sites": [["Co", "1a", 0, 0, 0], ["Pt", "1d", 0.5, 0.5, 0.5]], "relaxed_in": "r²SCAN", "starting_structure": "a measured one from the Crystallography Open Database"}, "values": {"binding_energy_from_the_fermi_level_eV": 778.25, "binding_energy_shift_eV": 0.19, "initial_state_part_eV": 0.92, "screening_part_eV": -0.73, "counted_from": "the Fermi level", "reference_counted_from": "the Fermi level"}, "ground_state": {"method": "r²SCAN", "program": "our DFT code", "energy_above_hull_meV_per_atom": 3, "magnetic_order": "ferromagnetic"}, "notes_on_the_results": {"notes": ["The spins were started in the crystal's ferromagnetic order. The reference, CoTe₂, is calculated with no moments allowed, so any shift includes what the moments themselves do. The calculated moment on Co, if it is real, would split the line into a multiplet. That is left out, since the level is averaged over both spins, so a spectrum's tallest peak may lie elsewhere. The hole changes its atom's valence moment from 2.2 to 0.9 μB. A real line then has satellites, and this is the energy of its best screened part."]}, "run_times": {"this_property": ["VASP, r²SCAN ground state with its core levels, 2 runs: 86 s (2 atoms, 7,776 k-points, spin-polarised) and 1.9 min (3 atoms, 3,600 k-points) on 16 vCPUs (AMD EPYC).", "VASP, r²SCAN ΔSCF core-level binding energy from a ground state and a core-hole run, 2 runs (54 atoms): 18 min (25 k-points) and 35 min (36 k-points, spin-polarised) on 16 vCPUs (AMD EPYC).", "Together these used 15 vCPU-hours.", "Its runs, timed or not, include those on its reference."]}}